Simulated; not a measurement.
{"formula": "Rb4LaNp3Se8", "space_group": "R-3m", "property": "Bader charges", "method": {"name": "r²SCAN+rVV10, with Bader's analysis of the density", "program": "our DFT code", "known_error": "In our tests on over 100 crystals, our DFT code's and VASP's mean charges of an element differed by 0.01 e in the median, and by about 0.3 e at most, in perchlorates, where our DFT code's match a calculation with all the electrons."}, "notes": ["A Bader charge is not an oxidation state: in a salt it's usually smaller, and in an alloy it also counts how the atoms share the space.", "Our own script averages the atoms' charges, and gives any maximum of the density on a bond between two like atoms of a non-metal or metalloid to those atoms.", "The values leave out spin–orbit coupling.", "The remaining notes are on the crystal's structure and ground state.", "A partly filled 5f shell has several states in r²SCAN, and a calculation can end in one that is up to 0.1 eV per atom above the lowest, with another gap and another ranking of the magnetic orders.", "The ground state's moments on neptunium are the spins alone, without the orbital moments that spin–orbit coupling brings. The real moments on neptunium, and their order, may be quite different, or they may vanish.", "r²SCAN puts the filled 5f levels of neptunium too high and the empty ones too low, so the real gap may be much wider than r²SCAN's.", "With spin–orbit coupling a gap in r²SCAN+rVV10 is usually too narrow, so it needn't be nearer the real one than the gap without.", "r²SCAN+rVV10 can choose the wrong magnetic order, or give one to a crystal that really has none."], "caution": "The crystal's structure or ground state is in some doubt; see the notes after the results.", "structure": {"cell": {"a": 8.715, "c": 23.676}, "sites": [["Rb", "3a", 0, 0, 0], ["Rb", "9e", 0.5, 0, 0], ["La", "3b", 0, 0, 0.5], ["Np", "9d", 0.5, 0, 0.5], ["Se", "6c", 0, 0, 0.2337], ["Se", "18h", 0.1645, 0.8355, 0.099]], "relaxed_in": "r²SCAN+rVV10", "starting_structure": "a calculated one from the Alexandria database"}, "values": {"mean_charges_e": {"Rb": 0.79, "La": 1.84, "Np": 1.81, "Se": -1.3}, "mean_basin_volumes_Å3": {"Rb": 28.8, "La": 22.2, "Np": 22.7, "Se": 39.2}}, "ground_state": {"method": "r²SCAN+rVV10", "program": "our DFT code", "energy_above_hull_meV_per_atom": 0, "magnetic_order": "ferromagnetic", "kind_of_order_is_decided_in_this_method": false}, "notes_on_the_results": {"notes": ["The remaining notes are on the crystal's structure and ground state.", "The magnetic order is undecided, since the lowest states are too close to rank with confidence.", "The gap depends on the order: in r²SCAN+rVV10 and on the same k-points, another state, with opposed spins and no net moment, has a gap that is 0.19 eV wider."]}, "run_times": {"this_property": ["Our DFT code, r²SCAN+rVV10 single point with Bader charges (16 atoms, 256 k-points, spin-polarised): 21 min on 16 vCPUs (Intel Xeon)."]}}